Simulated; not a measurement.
{"formula": "CrPS4", "space_group": "C2/m", "property": "altermagnetism and spin splitting", "method": {"name": "r²SCAN+rVV10", "program": "dft", "known_error": "Its classing of a given order agreed with a second analysis for all 137 antiferromagnets in our tests, so it is as sure as the calculated order and structure."}, "notes": ["The remaining notes are on the crystal's structure and ground state.", "A crystal with this formula and space group has been made, but this one began from another, predicted structure, and needn't have the same arrangement of atoms.", "r²SCAN+rVV10 can choose the wrong magnetic order, or give one to a crystal that really has none."], "caution": "The crystal's structure or ground state is in some doubt; see the notes after the results.", "structure": {"cell": {"a": 12.654, "b": 3.284, "c": 5.821, "beta": 115.23}, "sites": [["Cr", "2a", 0, 0, 0], ["P", "2d", 0, 0.5, 0.5], ["S", "4i", 0.1145, 0, 0.7699], ["S", "4i", 0.3872, 0, 0.7042]], "relaxed_in": "r²SCAN+rVV10", "starting_structure": "a calculated one from the Alexandria database"}, "values": {"is_altermagnet": false, "largest_spin_moment_within_a_sphere_μB": 2.48}, "ground_state": {"method": "r²SCAN+rVV10", "program": "dft", "energy_above_hull_meV_per_atom": 100, "magnetic_order": "antiferromagnetic"}, "notes_on_the_results": {"notes": ["In the calculated order, spins are opposed in all of the Cr–Cr pairs at 3.28 Å. The real crystal's pattern can be another.", "It isn't an altermagnet, since a translation takes one spin's atoms to the other's, which makes the two spins' bands the same at every k-point. None of the orders that were searched is one.", "The remaining notes are on the crystal's structure and ground state.", "The crystal lies 100 meV per atom above another structure of this formula, in space group C2/m too but 11% larger in volume.", "Calculated moments can open a gap as narrow as this crystal's in one that is really a metal, as r²SCAN's do in TaSe₂, though a real gap may also be wider."]}}